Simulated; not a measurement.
{"material": "amorphous Y₈₆La₈Al₆ oxide", "family": "amorphous high-κ oxides", "design": {"base": "Y", "second": "Al", "second_percent": 6, "third": "La", "third_percent": 8, "fourth": null, "fourth_percent": 0, "nitrogen": 0}, "nominal_atomic_percent": {"Al": 2.4, "La": 3.2, "O": 60.0, "Y": 34.4}, "method": "One cell of this glass, which learned potentials quenched from the melt and DFT then relaxed. One cell's values scatter about the glass's. Springs kept the hot anions from pairing. So fast a quench leaves more disorder than a real glass has, and the composition may really crystallise or unmix. VASP then calculated the cells in r²SCAN+rVV10 at one k-point, without spin. A cell counts as relaxed if no force is over 0.15 eV/Å. A learned potential proposes how the ions follow a strain or a field, and directions in which it slides are pinned. That can leave one cell's modulus a fifth too high. The moduli are Voigt's averages, an upper bound. Neighbours are counted within 1.32 times the cation's usual distance to its three nearest anions, and their means are over the cations. The mean bond length averages each kind of bond's median. The formation energy is from the elements' crystals and molecules, whose runs had their own cutoff and k-meshes, with no correction. The electrons' responses are plain r²SCAN's. The spectrum is of independent electrons on a finer mesh, with the empty bands raised by HSE06's shift. Tauc's line is fitted where α is 30,000 to 200,000 per cm, and no gap is given where it ends well below the cells' lowest transitions. The index is at 633 nm, from ε∞ in a finite field, with that spectrum's dispersion.", "check_against_measurements": {"summary": "Against measurements on dense films and bulk glasses of oxides and oxynitrides, this method's mean error, and its root-mean-square error in a change, were: density 1% low and 5% (45 cases); Young's modulus 18% low and 21% (29 cases); index 1% high and 3% (34 cases); dielectric constant κ 3% low and 37% (76 cases); Tauc gap 13% low and 23% (31 cases, and 1 with no value). Over amorphous materials of all sorts, they were 1% high and 2% for 50 bond lengths, and 1% high and 13% for 53 coordination numbers. No formation energy or thermal conductivity was compared.", "properties": {"density": {"bar": "met", "least_change_taken_as_resolved": "12%"}, "Young's modulus": {"bar": "missed, with an error in a change of 21% (23% among films), against a bar of 11% and 64% for predicting no change", "least_change_taken_as_resolved": "26%"}, "refractive index": {"bar": "missed, with an error in a change of 4.1% among films, against a bar of 3.5% and 19% for predicting no change", "least_change_taken_as_resolved": "7%"}, "dielectric constant κ": {"bar": "missed, with an error in a change of 37% (45% among films), against a bar of 15% and 90% for predicting no change", "least_change_taken_as_resolved": "57%"}, "Tauc gap": {"bar": "missed, with an error in a change of 23%, against a bar of 9% and 39% for predicting no change", "least_change_taken_as_resolved": "26%"}, "mean bond length": {"bar": "missed, with an error in a change of 2.7% among films, against a bar of 2% and 22% for predicting no change", "least_change_taken_as_resolved": "4%"}, "mean coordination number": {"bar": "missed, with an error in a change of 13% (15% among films), against a bar of 10% and 69% for predicting no change", "least_change_taken_as_resolved": "17%"}}}, "atoms_in_the_cell": {"Al": 3, "La": 3, "O": 60, "Y": 34}, "density_g_per_cm3": 5.078, "youngs_modulus_gpa": 107.438, "mean_coordination": 6.0, "mean_bond_length_angstrom": 2.266, "formation_energy_ev_per_atom": -3.762, "static_dielectric_constant": 17.609, "refractive_index": 1.971, "tauc_gap_ev": 5.286, "bulk_modulus_gpa": 90.707, "shear_modulus_gpa": 41.24, "electronic_dielectric_constant": 3.777, "hse06_gap_between_levels_at_gamma_ev": 4.915, "failures": [], "structure_from_the_learned_potential": {"cubic_cell_side_angstrom": 11.379, "positions_angstrom": {"Al": [[4.463, 7.304, 5.125], [3.59, 10.759, 0.954], [3.702, 1.516, 6.468]], "La": [[9.021, 5.447, 8.443], [8.736, 1.766, 7.189], [5.839, 10.841, 9.405]], "O": [[9.536, 2.04, 9.348], [6.171, 8.016, 4.903], [2.681, 3.987, 3.715], [3.297, 6.941, 3.726], [1.722, 11.12, 3.636], [4.784, 2.612, 2.868], [2.089, 2.052, 5.774], [6.789, 4.781, 2.399], [4.974, 5.483, 5.042], [8.939, 8.306, 8.609], [5.216, 9.328, 7.717], [5.062, 5.176, 9.578], [1.033, 5.356, 5.449], [2.243, 4.558, 8.401], [3.153, 0.143, 7.489], [10.685, 8.139, 0.151], [7.788, 2.947, 4.831], [10.443, 10.741, 7.764], [6.718, 3.239, 10.823], [4.463, 3.066, 6.896], [10.593, 1.399, 0.474], [0.432, 7.687, 3.419], [9.56, 3.884, 1.007], [0.862, 10.816, 11.125], [1.705, 2.962, 10.696], [9.845, 10.651, 2.566], [4.317, 4.297, 0.713], [1.1, 9.443, 6.106], [8.277, 10.86, 10.829], [1.085, 5.369, 0.982], [9.306, 6.411, 2.386], [6.903, 6.411, 7.41], [3.244, 7.218, 10.708], [8.27, 6.207, 10.693], [3.841, 9.09, 5.244], [9.236, 8.468, 4.502], [7.888, 8.635, 1.574], [3.528, 10.257, 10.592], [10.484, 3.522, 6.954], [7.218, 1.624, 1.701], [7.165, 11.032, 3.864], [0.808, 1.186, 8.663], [7.527, 3.74, 7.74], [4.652, 0.832, 5.106], [5.342, 10.589, 1.172], [3.031, 0.999, 1.204], [7.797, 10.202, 6.344], [1.401, 8.68, 8.827], [10.009, 6.873, 6.806], [2.781, 9.313, 1.606], [0.753, 2.116, 2.829], [10.842, 4.516, 3.549], [10.795, 4.986, 9.818], [10.482, 1.05, 5.404], [8.234, 5.782, 4.781], [4.578, 1.525, 10.059], [3.754, 6.986, 6.848], [6.607, 1.084, 8.082], [6.13, 8.312, 10.282], [5.505, 6.792, 1.713]], "Y": [[10.064, 8.478, 2.297], [1.511, 5.715, 3.183], [10.501, 0.135, 9.861], [0.369, 3.222, 1.044], [0.803, 0.237, 6.617], [8.6, 2.24, 11.345], [6.397, 1.681, 3.848], [5.739, 10.216, 5.58], [1.552, 8.717, 10.95], [2.135, 9.05, 3.916], [6.772, 4.684, 5.914], [7.537, 10.784, 1.634], [7.248, 7.094, 3.097], [2.968, 4.866, 6.377], [2.871, 5.008, 10.529], [0.205, 3.137, 5.034], [9.194, 10.688, 4.741], [8.01, 8.031, 6.448], [4.577, 4.897, 2.88], [8.324, 8.466, 10.621], [0.381, 0.157, 1.895], [6.365, 5.296, 0.104], [0.42, 3.382, 8.752], [10.407, 6.424, 4.787], [2.848, 1.73, 3.519], [2.984, 9.197, 7.339], [10.276, 5.903, 0.325], [4.687, 8.312, 0.548], [5.252, 7.11, 8.577], [5.114, 2.229, 0.734], [2.446, 0.892, 10.065], [8.729, 4.193, 3.057], [5.694, 3.02, 8.778], [10.984, 8.646, 7.694]]}}, "structure_relaxed_by_dft": {"cubic_cell_side_angstrom": 11.358, "positions_angstrom": {"Al": [[4.457, 7.303, 5.121], [3.585, 10.741, 0.951], [3.708, 1.531, 6.461]], "La": [[9.007, 5.429, 8.426], [8.726, 1.744, 7.168], [5.83, 10.808, 9.399]], "O": [[9.527, 2.03, 9.327], [6.153, 8.013, 4.896], [2.669, 3.987, 3.74], [3.282, 6.94, 3.735], [1.708, 11.105, 3.655], [4.768, 2.613, 2.863], [2.093, 2.066, 5.783], [6.775, 4.757, 2.376], [4.971, 5.488, 5.021], [8.913, 8.314, 8.592], [5.225, 9.296, 7.712], [5.053, 5.142, 9.553], [1.02, 5.374, 5.431], [2.248, 4.538, 8.36], [3.169, 0.15, 7.48], [10.644, 8.131, 0.146], [7.782, 2.923, 4.832], [10.417, 10.735, 7.733], [6.708, 3.226, 10.807], [4.483, 3.084, 6.861], [10.592, 1.396, 0.463], [0.421, 7.677, 3.399], [9.558, 3.869, 1.005], [0.869, 10.788, 11.115], [1.716, 2.953, 10.663], [9.812, 10.631, 2.545], [4.302, 4.282, 0.704], [1.094, 9.419, 6.098], [8.249, 10.843, 10.804], [1.091, 5.372, 0.966], [9.278, 6.391, 2.383], [6.871, 6.386, 7.397], [3.27, 7.21, 10.665], [8.259, 6.182, 10.666], [3.837, 9.09, 5.245], [9.204, 8.454, 4.486], [7.855, 8.611, 1.573], [3.523, 10.225, 10.571], [10.472, 3.52, 6.94], [7.223, 1.629, 1.712], [7.136, 11.007, 3.857], [0.809, 1.168, 8.645], [7.52, 3.721, 7.738], [4.634, 0.842, 5.087], [5.34, 10.596, 1.145], [3.01, 0.994, 1.209], [7.805, 10.198, 6.332], [1.379, 8.708, 8.824], [9.965, 6.866, 6.792], [2.779, 9.3, 1.612], [0.748, 2.117, 2.831], [10.824, 4.51, 3.526], [10.794, 4.97, 9.803], [10.469, 1.053, 5.378], [8.208, 5.755, 4.771], [4.574, 1.517, 10.043], [3.747, 6.981, 6.834], [6.561, 1.056, 8.025], [6.128, 8.277, 10.274], [5.478, 6.77, 1.721]], "Y": [[10.029, 8.457, 2.295], [1.501, 5.713, 3.17], [10.49, 0.122, 9.846], [0.383, 3.216, 1.036], [0.804, 0.237, 6.595], [8.593, 2.232, 11.317], [6.381, 1.678, 3.837], [5.727, 10.225, 5.596], [1.552, 8.689, 10.943], [2.121, 9.03, 3.925], [6.743, 4.654, 5.918], [7.529, 10.766, 1.636], [7.222, 7.068, 3.101], [2.963, 4.859, 6.33], [2.866, 4.991, 10.491], [0.203, 3.13, 5.02], [9.179, 10.671, 4.721], [7.972, 8.017, 6.439], [4.56, 4.892, 2.869], [8.318, 8.444, 10.608], [0.387, 0.158, 1.896], [6.351, 5.287, 0.101], [0.43, 3.367, 8.728], [10.384, 6.407, 4.781], [2.841, 1.729, 3.522], [2.981, 9.18, 7.339], [10.262, 5.886, 0.327], [4.69, 8.306, 0.558], [5.221, 7.089, 8.58], [5.108, 2.221, 0.736], [2.448, 0.879, 10.038], [8.706, 4.165, 3.049], [5.686, 3.003, 8.767], [10.951, 8.637, 7.672]]}}, "run_times": ["melt and quench on the learned potential PET-MAD-S 1.6 (with VASP's single points, to correct its pressure), 6 runs (100 atoms): 8,146 to 15,753 s each on 4 vCPUs (AMD EPYC).", "r²SCAN+rVV10 relaxation in VASP, 5 runs (100 atoms): 310 to 1,238 s each on 16 vCPUs (AMD EPYC, Intel Xeon).", "r²SCAN response to a field in VASP, 3 runs (100 atoms): 1,813 to 2,669 s each on 16 vCPUs (AMD EPYC, Intel Xeon).", "r²SCAN+rVV10 force constants in VASP, 3 runs (100 atoms): 886 to 940 s each on 16 vCPUs (AMD EPYC, Intel Xeon).", "r²SCAN+rVV10 elastic constants in VASP, 5 runs (100 atoms): 1,001 to 1,176 s each on 16 vCPUs (AMD EPYC, Intel Xeon).", "HSE06 levels in VASP, 3 runs (100 atoms): 365 to 639 s each on 16 vCPUs (AMD EPYC, Intel Xeon).", "r²SCAN optical spectrum in VASP, 3 runs (100 atoms): 804 to 1,278 s each on 16 vCPUs (Intel Xeon)."]}